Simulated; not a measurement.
{"fragment": "CH3CH2CH2", "formula": "C3H7", "face": "η₂-CuAl(001)", "about": "Part of a network of reactions for the thermal atomic layer deposition of CuAl on itself. The slab was cut from the crystal at rev-vdW-DF2's lattice (a = 12.064, b = 4.085, c = 6.914 Å), and is 11.3 Å thick, with its lowest 70% of atoms held and Al and Cu outermost. That cell is monoclinic, with β = 124.9°. In rev-vdW-DF2 it had the lowest surface energy of 43 endings of 6 low-index faces that aren't polar, each in its smallest cell, at chemical potentials midway between those of the film's equilibria with its two neighbouring solids. In rev-vdW-DF2's tests of this slab with Cl, CO and an adatom, a finer k-mesh than the energies' moved an energy of adsorption by up to 0.02 eV (1.6%), a wider cell (where the site was the same) by 0.01 eV (1.1%), and more held layers by 0.05 eV (3.6%), where the percentages are of those energies' mean size. The film is taken to be this form of the crystal, though it may grow in another, or be amorphous.", "method": "Plane-wave PAW DFT. rev-vdW-DF2 made the structures and vibrations, from starts that learned potentials proposed, and r²SCAN+rVV10, optB88-vdW and RPBE are single points on those structures. optB88-vdW is close kin to rev-vdW-DF2, so their agreement shows little, and RPBE has no dispersion, so it binds large fragments too weakly. A star marks what is adsorbed. Each fragment is alone in its cell on a clean face, where a film that grows is crowded and rough. Energies are electronic, with no zero-point energy unless they say so. The slab is Al60Cu55, with its lowest 80 atoms held, in a cell of 1.23 nm² by 30 Å, with a dipole correction. Its k-mesh is 2×2 shifted for structures and 3×3 shifted for energies, which are extrapolated from a Gaussian smearing of 0.2 eV. Each energy had a search for lower electronic states. rev-vdW-DF2's also tested for a magnet, and the other methods have spin only where it found one. Free molecules and solids were relaxed in rev-vdW-DF2 too, in cells and meshes of their own, and each method has one cutoff for them and the slab. Atoms count as bonded within 1.22 times the sum of their covalent radii plus 0.1 Å, and hollows of different stacking aren't told apart. Wavenumbers are with the slab held still, so by the reduced mass the stretch of a bond to one of its atoms is too low, by up to about half where that atom is much the lighter.", "search": "The learned potential PET-MAD relaxed 112 starts, which were made by docking it at random sites. It then tried 64 changes to the lowest. Another learned potential relaxed 144 more starts. DFT relaxed 5 of the proposed structures.", "known_errors": ["Against 9 binding energies of H, O and small molecules on Ru, Rh and Ir, derived from measurements, the mean absolute error was 0.33 eV (29% of the mean size) in rev-vdW-DF2, 0.49 (43%) in r²SCAN+rVV10, 0.33 (29%) in optB88-vdW and 0.29 (25%) in RPBE. In rev-vdW-DF2, all of them were too strong. RPBE's error is mostly that of NH₃ and two alkanes, which it binds too weakly or not at all. In rev-vdW-DF2, 7 differences between them of over 0.2 eV (0.61 on average) were 25% off, and 100% had the right sign. So rev-vdW-DF2 missed our pass mark (0.2 eV and 25%, with differences under 50% off and 85% right in sign). Trends between faces are barely tested. No measured case had a halogen, a precursor or a large ligand, or was on Mo or a compound.", "A random 75 early fragments were searched again, about three times as hard and from another seed. In rev-vdW-DF2 that found a state over 0.1 eV lower (3% of a mean formation energy) in 6 of them, by at most 0.8 eV. The larger ones among them had had about 50 to 65 starts on PET-MAD, where later ones have 112."], "formation_energy_eV": {"reaction": "3 CH4(g) → CH3CH2CH2* + 2.5 H2(g)", "rev-vdW-DF2": 1.18, "r²SCAN+rVV10": 1.41, "optB88-vdW": 1.08, "RPBE": 1.98, "range": "0.90 eV, 64% of their mean size (0.33 eV without RPBE)", "signs": "agree"}, "in_rev-vdW-DF2": {"bonded": "C to 1 Al", "bonds_to_the_slab_Å": {"C1–Al(s)": [2.01]}, "own_bonds_Å": {"C1–C4": 1.52, "C4–C7": 1.53}, "bader_charge_e": -0.73, "bader_charges_e": {"C1": -0.62, "C4": 0.06, "C7": 0.03}, "work_function_eV": {"clean": 4.09, "with_it": 4.1}, "largest_move_of_a_slab_atom_Å": 0.37, "poses_and_their_eV_above_it_on_the_structures_mesh": [["C to 1 Al", 0.0], ["C to 1 Al", 0.04], ["C to 1 Al", 0.07]], "structure_Å": "C1 0.00 0.00 2.21; H2 1.09 0.18 2.28; H3 -0.22 -0.85 2.88; C4 -0.76 1.23 2.67; H5 -0.61 2.06 1.93; H6 -1.85 1.04 2.66; C7 -0.34 1.76 4.04; H8 -0.91 2.66 4.33; H9 0.73 2.03 4.04; H10 -0.49 1.00 4.82; Al(s) -0.36 -0.64 0.34"}, "run_times": ["a search for a fragment's poses with the learned potential PET-MAD (125 atoms): 538 s on 16 vCPUs (AMD EPYC).", "relaxations with a learned potential, and not DFT (125 atoms): 17 s on one shared H100.", "rev-vdW-DF2 relaxation of a slab, 6 runs (115 to 125 atoms): 109 to 557 s each on 16 vCPUs (AMD EPYC, Intel Xeon).", "rev-vdW-DF2 single point on a slab, with a search for lower electronic states, 3 runs (115 to 125 atoms): 36 to 521 s each on 16 vCPUs (AMD EPYC).", "r²SCAN+rVV10 single point on a slab, with a search for lower electronic states, 2 runs (115 to 125 atoms): 207 to 228 s each on 16 vCPUs (AMD EPYC).", "optB88-vdW single point on a slab, with a search for lower electronic states, 2 runs (115 to 125 atoms): 86 to 135 s each on 16 vCPUs (AMD EPYC, Intel Xeon).", "RPBE single point on a slab, with a search for lower electronic states, 2 runs (115 to 125 atoms): 85 to 100 s each on 16 vCPUs (AMD EPYC).", "rev-vdW-DF2 force constants of an adsorbate by finite differences in the DFT code, 2 runs (125 atoms): 762 to 972 s each on 16 vCPUs (AMD EPYC, Intel Xeon)."]}